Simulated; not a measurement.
{"formula": "Ba7Al13", "space_group": "P-3m1", "property": "phonon-limited electrical resistivity", "method": {"name": "An attempt at harmonic phonons and their coupling to the electrons by linear response in r²SCAN, without spin–orbit coupling", "program": "dft", "known_error": "In our tests, several metals that have been made had an imaginary phonon in PBEsol, and of the 48 that didn't, three had one in r²SCAN."}, "values": {"resistivity_300K_microohm_cm": null}, "structure": {"cell": {"a": 6.039, "c": 17.274}, "sites": [["Ba", "1a", 0, 0, 0], ["Ba", "2c", 0, 0, 0.3929], ["Ba", "2d", "1/3", "2/3", 0.1084], ["Ba", "2d", "1/3", "2/3", 0.322], ["Al", "2d", "1/3", "2/3", 0.6538], ["Al", "2d", "1/3", "2/3", 0.9009], ["Al", "3f", 0.5, 0, 0.5], ["Al", "6i", 0.1616, 0.8384, 0.784]], "relaxed_in": "r²SCAN", "starting_structure": "a calculated one from the Materials Project"}, "ground_state": {"method": "r²SCAN", "program": "dft", "energy_above_hull_meV_per_atom": 30, "magnetic_order": "none"}, "notes_on_the_results": {"notes": ["No value is given. In r²SCAN it has an imaginary harmonic phonon, of 3.4i meV at q = (0.33, 0, 0) in the reciprocal axes of the cell that is given, but the energy's curvature along that mode is only −0.074 eV/Å². That is small enough to be an error of the meshes or the functional. In that phonon, Al has 99% of the atoms' mean square displacement. That displacement is 79% in the plane of a and b and 21% along c. Of the mean square motion between Al and its nearest neighbours (Al), 41% is along the bonds and the rest across them. There were 2 runs, in which the phonons' mesh, the k-points and the Fermi surface's mesh stood for supercells of the following widths. At 12, 36 and 97 Å, a calculated phonon was imaginary, at 2.0i meV. At 17, 35 and 104 Å, a calculated phonon was imaginary, at 3.4i meV. No larger mesh was tried, by our limits on a calculation's memory and time."]}, "run_times": {"this_property": ["r²SCAN single point (20 atoms, 36 k-points): 11 s on 4 vCPUs (AMD EPYC).", "r²SCAN single point (20 atoms, 192 k-points): 8 s on 16 vCPUs (AMD EPYC).", "r²SCAN relaxation (20 atoms, 72 k-points, 2 steps): 7 s on 16 vCPUs (AMD EPYC).", "r²SCAN DFPT electron–phonon coupling with its ground state, Boltzmann resistivity and Eliashberg equations, completed despite an imaginary phonon (20 atoms, 108 k-points, 4-point q-mesh, 2,048-point fine k- and q-mesh): 56 min on 60 vCPUs (Intel Xeon).", "r²SCAN DFPT electron–phonon coupling with its ground state, Boltzmann resistivity and Eliashberg equations, stopped early after an imaginary phonon (20 atoms, 72 k-points, 9-point q-mesh): 3.3 min on 60 vCPUs (Intel Xeon).", "Together these used 59 vCPU-hours."]}}